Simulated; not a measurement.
{"formula": "Mg3ZnSe4", "space_group": "P-43m", "property": "point defect", "of": {"defect": "Se vacancy"}, "method": {"name": "r²SCAN+rVV10 supercell at one k-point, searched from several starting structures in PBEsol, corrected for its size, and set against HSE06's band edges", "program": "VASP 6.6.1, with our DFT code for the band edges and the permittivity, and pydefect 0.10.1 for the correction", "known_error": "Seven anion vacancies' levels were 0.6 eV from measured ones on average; formation energies were 0.5 eV off for Schottky and Frenkel pairs, nearly all in halides, and a like calculation of neutral oxygen vacancies was 0.8 eV off."}, "notes": ["Charges from +2 to −2 were calculated, in a supercell of 48 atoms whose images lie 10.1 Å apart. There, at one mean-value k-point, away from Γ, VASP relaxed 13 defect structures with PBEsol, and then, with r²SCAN+rVV10, the best at each charge that the defect held. A relaxation stops, often at its first step in the second functional, once it is predicted to gain under 4 meV more in the first or 8 meV in the second, and that gain is counted. One that runs out of steps may have up to 50 meV left. The size correction (after Kumagai and Oba) uses a static permittivity of 7.3.", "The remaining notes are on the crystal's structure and ground state.", "The gap in r²SCAN+rVV10 is typically 20 to 30% too narrow, by our tests."], "caution": "Some of these results are doubtful; see the notes after them.", "values": {"host_band_gap_eV": 3.25, "stable_charges": [2, 0, -1], "further_charges_may_be_stable": true, "transition_levels": [{"charges": "+2/0", "above_valence_band_eV": 1.77, "below_conduction_band_eV": 1.48}, {"charges": "0/-1", "above_valence_band_eV": 3.17, "below_conduction_band_eV": 0.07}], "formation_energy_with_fermi_level_at_valence_band_top_eV": {"+2": -0.83, "+1": 0.97, "0": 2.71, "-1": 5.89, "-2": 9.5}, "formation_energy_with_fermi_level_in_mid_gap_eV": 2.42, "growth_for_these_energies": {"favours_the_defect": "most", "chemical_potentials_from_elements_at_0_K_eV": {"Se": -1.66}, "in_equilibrium_with": ["the phases into which the crystal would decompose, in its place", "elemental Zn", "solid ZnSe from the Materials Project"]}, "opposite_growth": {"chemical_potentials_from_elements_at_0_K_eV": {"Se": -0.07}, "in_equilibrium_with": ["the phases into which the crystal would decompose, in its place", "solid MgSe from the Materials Project", "solid MgSe₂ from the Materials Project"], "adds_to_formation_energy_eV": 1.59}, "unpaired_electrons": {"+2": 0, "0": 0, "-1": 1}, "capture_of_a_carrier": {"charge_before": 0, "captures": "hole", "zero_phonon_line_eV": 1.75, "relaxation_energy_eV": 1.33, "mean_phonon_energy_meV": 18, "huang_rhys_factor": 72.2, "classical_barrier_to_nonradiative_capture_eV": 0.03, "emission_peak_if_radiative_eV": null, "emission_width_at_300_K_eV": null}}, "structure": {"cell": {"a": 5.857}, "sites": [["Mg", "3c", 0, 0.5, 0.5], ["Zn", "1a", 0, 0, 0], ["Se", "4e", 0.2434, 0.2434, 0.2434]], "relaxed_in": "r²SCAN+rVV10", "starting_structure": "a calculated one from the Alexandria database"}, "ground_state": {"method": "r²SCAN+rVV10", "program": "our DFT code", "energy_above_hull_meV_per_atom": 31, "magnetic_order": "none"}, "notes_on_the_results": {"notes": ["Aligned by the mean electrostatic potential, HSE06's valence-band top lies 0.34 eV below r²SCAN+rVV10's, and its conduction-band bottom 0.13 eV above r²SCAN+rVV10's, whose gap is 2.78 eV with the supercell's settings. Unless it is said below, a deep level stays put while those edges move, so its depth changes by that edge's shift.", "The level (+2/0) takes more than one electron at once, but there the charge +1 lies 0.02 eV higher, so near that a negative U isn't shown.", "At a charge of +2, its nearest Zn (at first 2.47 Å away) moves about 0.7 Å outwards, and its 3 nearest Mg (at first 2.56 Å away) move about 0.6 Å outwards. At a charge of 0, its nearest Zn (at first 2.47 Å away) moves about 0.6 Å inwards, and its 3 nearest Mg (at first 2.56 Å away) move about 0.3 Å inwards. At a charge of −1, with one unpaired electron and 38% of the atoms' spin on one Zn, its nearest Zn (at first 2.47 Å away) moves about 0.55 Å inwards, and its 3 nearest Mg (at first 2.56 Å away) move about 0.45 Å inwards.", "At a charge of −2 it or the atoms near it can rearrange, but the best such structure that was found misses being stable by 0.37 eV where it comes nearest: its nearest Zn (at first 2.47 Å away) moves about 0.5 Å inwards, and its 3 nearest Mg (at first 2.56 Å away) move by 0.4 to 0.7 Å inwards.", "These energies put the crystal 31 meV per atom above its competing phases of other formulas, so it is taken as level with them, which narrows the chemical potentials' range or fixes them.", "At a charge of 0 the defect can capture a hole from the valence-band top, which frees 1.75 eV. The atoms then move, by 10.9 amu^½ Å in mass-weighted distance, and give 1.33 eV to phonons, so the emission peaks at 0.42 eV. Of that relaxation, 0.12 eV is the correction for the cell's size, mostly for the ions' polarisation beyond it. The motion and its forces are only those within the cell. By the forces that set off that motion, the phonons' mean energy is 18 meV, and so the Huang–Rhys factor is 72. That makes the band 0.37 eV wide at half its height in the cold, and 0.63 eV at 300 K. The two states' parabolas cross 0.03 eV up, which is the classical barrier to capture without light. Any error in HSE06's gap passes into these energies. This capture is at the level (+1/0), 1.75 eV above the valence-band top and 1.50 eV below the conduction-band bottom. That isn't among the levels above, since the state at a charge of +1 misses being stable by 0.02 eV where it comes nearest. In that state, with one unpaired electron, its nearest Zn (at first 2.47 Å away) moves about 0.6 Å outwards, and its 3 nearest Mg (at first 2.56 Å away) move about 0.05 Å inwards. Stiff modes rule the phonons' mean energy, so the Huang–Rhys factor is a lower bound. By these energies so much of what the capture frees goes to phonons that it would hardly give light, so its peak and width are only for information. In our tests in GaN, this method's emission peaks were 0.15 to 0.9 eV too low.", "With the Fermi level less than 0.41 eV above the valence-band top its energy is below zero, so it would form until it had pushed the Fermi level back.", "The level (0/−1) lies inside r²SCAN's own conduction band, and would leave the gap if it moved with that edge to HSE06's. The level (0/−1) lies so near the conduction-band bottom that the charge −1 may not be stable. HSE06 often makes so wide a gap too narrow, by a few tenths of an eV or, in the widest, by over 2 eV, so levels may lie further from one edge or both than is given, and one just inside the true gap may be missed. The edges' error also passes into the formation energies of charged states, and of those with a shallow or localised carrier."]}, "run_times": {"this_property": ["Our DFT code, r²SCAN single point, 2 runs (8 atoms): 7 s (54 k-points) and 27 s (256 k-points) on 4 vCPUs.", "Our DFT code, r²SCAN single point with band energies, 3 runs (8 atoms): from 4 s (54 k-points, bands at 2 k-points) to 9 s (54 k-points, bands at 19 k-points) on 4 vCPUs, summing to 21 s.", "Our DFT code, HSE06 single point (8 atoms, 54 k-points): 9 s on 16 vCPUs (AMD EPYC).", "Our DFT code, r²SCAN DFPT Γ-point phonons, permittivity and Born charges with their ground state (8 atoms, 5×5×5 k-mesh, further k-points of its own for the field's response): 71 s on 4 vCPUs (Intel Xeon 6975P-C).", "pydefect, finite-size charge corrections, 16 runs: 2 to 4 s each on 4 vCPUs (AMD EPYC), summing to 44 s.", "Its runs, timed or not, include those on the perfect crystal, and any on an element, but not those behind its hull of competing phases."]}}